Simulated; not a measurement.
{"formula": "In6S7", "space_group": "P2_1/m", "property": "point defect", "of": {"defect": "Br on S's site", "site": ["S", "2e", 0.5583, 0.25, 0.5898]}, "method": {"name": "r²SCAN supercell at one k-point, searched from several starting structures in PBEsol, corrected for its size, and set against HSE06's band edges", "program": "VASP 6.6.1, with our DFT code for the band edges and the permittivity, and pydefect 0.10.1 for the correction", "known_error": "Twenty donors' levels were 0.15 eV from measured ones on average, but the seven deeper than 0.1 eV were 0.4 off and the worst 1.4; formation energies were 0.5 eV off for Schottky and Frenkel pairs, nearly all in halides, and a like calculation of neutral oxygen vacancies was 0.8 eV off."}, "notes": ["Only the nearest neighbours are listed, so longer bonds may be left out."], "caution": "Some of these results are doubtful; see the notes after them.", "structure": {"cell": {"a": 9.168, "b": 3.906, "c": 17.39, "beta": 101.98}, "sites": [["In", "2e", 0.0239, 0.25, 0.1035], ["In", "2e", 0.0711, 0.25, 0.6238], ["In", "2e", 0.327, 0.25, 0.9689], ["In", "2e", 0.4719, 0.25, 0.7768], ["In", "2e", 0.6442, 0.25, 0.4531], ["In", "2e", 0.8172, 0.25, 0.6875], ["S", "2e", 0.1163, 0.25, 0.8485], ["S", "2e", 0.1671, 0.25, 0.4971], ["S", "2e", 0.2381, 0.25, 0.2286], ["S", "2e", 0.537, 0.25, 0.0894], ["S", "2e", 0.5583, 0.25, 0.5898], ["S", "2e", 0.7511, 0.25, 0.324], ["S", "2e", 0.8313, 0.25, 0.9675]], "relaxed_in": "r²SCAN", "starting_structure": "a measured one from the Crystallography Open Database"}, "values": {"host_band_gap_eV": 0.81, "stable_charges": [1, 0], "transition_levels": [{"charges": "+1/0", "above_valence_band_eV": 0.8, "below_conduction_band_eV": 0.01, "kind": "shallow donor"}], "formation_energy_with_fermi_level_at_valence_band_top_eV": {"+1": -0.11, "0": 0.69}, "formation_energy_with_fermi_level_in_mid_gap_eV": 0.29, "growth_for_these_energies": {"favours_the_defect": "most", "chemical_potentials_from_elements_at_0_K_eV": {"Br": -1.24, "S": -1.01}, "in_equilibrium_with": ["the phases into which the crystal would decompose, in its place", "solid InS (structure by analogy)", "solid InSBr from OQMD"]}}, "ground_state": {"method": "r²SCAN", "program": "our DFT code", "energy_above_hull_meV_per_atom": 23, "magnetic_order": "none"}, "notes_on_the_results": {"notes": ["Charges from +1 to −1 were calculated, in a supercell of 78 atoms whose images lie 10.0 Å apart. There, at one mean-value k-point, away from Γ, VASP relaxed ten defect structures with PBEsol, and then, with r²SCAN, the best at each charge that the defect held. A relaxation stops, often at its first step in the second functional, once it is predicted to gain under 4 meV more in the first or 8 meV in the second, and that gain is counted. One that runs out of steps may have up to 50 meV left. The size correction (after Kumagai and Oba) uses a static permittivity of 20 to 69 by axis, from our DFT code's perturbation theory with r²SCAN. That functional gives this crystal a direct gap of only 0.46 eV, so the permittivity is a rough one, from a coarse k-mesh that avoids the points of high symmetry. Of three sites it is on the one that is lowest at a charge of +1, by 0.08 and 0.18 eV in PBEsol. Its other charges were started only there, and on another site its levels may differ. Of the seven sites that S has, only three were calculated.", "Aligned by the mean electrostatic potential, HSE06's valence-band top lies 0.22 eV below r²SCAN's, and its conduction-band bottom 0.12 eV above r²SCAN's, whose gap is 0.46 eV with the supercell's settings. Unless it is said below, a deep level stays put while those edges move, so its depth changes by that edge's shift.", "The level (+1/0) is shallow: no deeper state of its electron was found by a search that began in PBEsol, and a hydrogen-like model with a calculated band mass of 0.42 free-electron masses binds it by under 0.01 eV.", "At a charge of +1, it has 5 In at 2.91 to 3.46 Å, where S had 5 In at 2.62 to 3.50 Å.", "These energies put the crystal 23 meV per atom above its competing phases of other formulas, which is within the functional's error, so it is taken as level with them, which narrows the chemical potentials' range or fixes them.", "At a charge of −1 the extra electrons spread widely from each of the search's usual starting structures that settled in PBEsol, whose conduction band lies too low. So four distorted starting structures were relaxed again at a k-point where that band lies 0.42 eV higher. None gave a settled structure with those electrons localised in the gap. A DX centre isn't ruled out.", "Br₂ is taken as no richer than at 1000 K and 1 bar, and all else is at 0 K. With the Fermi level less than 0.11 eV above the valence-band top its energy is below zero, so it would form until it had pushed the Fermi level back.", "The remaining notes are on the crystal's structure and ground state.", "In r²SCAN, a gap as narrow as this crystal's is often half the real one, or less."]}, "run_times": {"this_property": ["Our DFT code, r²SCAN single point (26 atoms, 16 k-points): 12 s on 4 vCPUs (AMD EPYC).", "Our DFT code, r²SCAN single point (26 atoms, 72 k-points): 11 s on 16 vCPUs (AMD EPYC).", "Our DFT code, HSE06 single point with band energies (26 atoms, 30 k-points, bands at 2 k-points): 4.8 min on 32 vCPUs (AMD EPYC).", "Our DFT code, r²SCAN single point with band energies (26 atoms, 42 k-points, bands at 4 k-points): 11 s on 16 vCPUs (AMD EPYC).", "Our DFT code, r²SCAN DFPT permittivity and Born charges with their ground state (26 atoms, 18 k-points): 5.8 min on 16 vCPUs (AMD EPYC).", "Our DFT code, r²SCAN DFPT Γ-point phonons with their ground state (26 atoms, 18 k-points): 45 min on 16 vCPUs (AMD EPYC).", "pydefect, finite-size charge corrections, 9 runs: 2 to 4 s each on 4 vCPUs, summing to 33 s.", "Its runs, timed or not, include those on the perfect crystal, and any on an element, but not those behind its hull of competing phases."]}}